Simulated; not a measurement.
{"formula": "C4H16B2N2", "space_group": "P-1", "property": "refractive index and optical absorption", "method": {"name": "r²SCAN+rVV10 by independent particles, moved to HSE06's gap, without excitons, local fields, phonons or spin–orbit coupling", "program": "dft", "known_error": "In our tests on three crystals of molecules or rare-gas atoms the refractive index was 6 to 9% too high, partly because their relaxed cells are denser than the measured ones."}, "notes": ["The onsets rest on HSE06's gap, which is too narrow in such crystals, and leave out excitons, which lower a real edge and so take back much of that error, or reverse it. In our two tests, that gap lay 0.3 and 0.4 eV above the measured edge of absorption.", "The remaining notes are on the crystal's structure and ground state.", "In a crystal of molecules, the gap in r²SCAN+rVV10 was typically 35 to 45% narrower than by G₀W₀ in our tests."], "structure": {"cell": {"a": 5.623, "b": 5.838, "c": 6.137, "alpha": 80.11, "beta": 81.91, "gamma": 66.43}, "sites": [["C", "2i", 0.1759, 0.1672, 0.1723], ["C", "2i", 0.2856, 0.6707, 0.7304], ["H", "2i", 0.1637, 0.7107, 0.316], ["H", "2i", 0.1425, 0.1387, 0.0095], ["H", "2i", 0.2261, 0.1517, 0.6002], ["H", "2i", 0.1776, 0.3552, 0.1622], ["H", "2i", 0.2905, 0.4804, 0.738], ["H", "2i", 0.3171, 0.6991, 0.894], ["H", "2i", 0.3635, 0.0276, 0.2214], ["H", "2i", 0.44, 0.6922, 0.6111], ["B", "2i", 0.0192, 0.1381, 0.5889], ["N", "2i", 0.0318, 0.8572, 0.662]], "relaxed_in": "r²SCAN+rVV10", "starting_structure": "a measured one from the Crystallography Open Database"}, "values": {"refractive_index_at_long_wavelengths": 1.57, "electronic_permittivity": 2.45, "refractive_index_at_589_nm": 1.58, "refractive_index_at_589_nm_by_polarisation": {"at 5° from b": 1.57, "at 7° from c": 1.58, "nearly perpendicular to the bc plane": 1.58}, "birefringence_at_long_wavelengths": 0.01, "birefringence_at_589_nm": 0.01, "abbe_number": 67, "onset_of_direct_absorption_at_1_per_μm_eV": 7.31, "onset_above_band_gap_eV": 0.44, "onset_of_direct_absorption_at_10_per_μm_eV": 7.84, "direct_absorption_at_589_nm_per_μm": 0, "efficiency_of_an_ideal_solar_cell_0.5_μm_thick_by_direct_absorption_percent": 0.0}, "ground_state": {"method": "r²SCAN+rVV10", "program": "dft", "energy_above_hull_meV_per_atom": 228, "magnetic_order": "none"}, "notes_on_the_results": {"notes": ["Every transition is moved up by 1.01 eV, which makes the least direct gap 7.26 eV, as in HSE06. The band gap in HSE06 is 6.87 eV, and without phonons nothing is absorbed between the two.", "The transition across r²SCAN+rVV10's least direct gap, at Γ, is allowed: its Kane energy 2|p|²/m is 1.63 eV, as a mean over polarisations.", "Some polarisation reaches 1 per μm at 7.27 eV, and at 7.71 eV all of them do, a spread of 0.45 eV. The first polarisation lies at 37° from b and the last at 43° from a, 87° apart.", "Up to 14 eV, the mean ε₂, smoothed by 0.1 eV, has a peak of 4.2 at 13.6 eV.", "The remaining notes are on the crystal's structure and ground state.", "Its volume ends 8% smaller than in the measured structure from which it began. The calculation leaves out thermal and zero-point expansion."]}, "run_times": {"this_property": ["HSE06 single point with band energies (24 atoms, 36 k-points, bands at 5 k-points): 11 s on 16 vCPUs (AMD EPYC).", "r²SCAN+rVV10 single point with independent-particle optics (24 atoms, 120 k-points, 60-point k-mesh for the optics, 77 bands, k·p interpolation between the k-points): 20 s on 16 vCPUs (AMD EPYC).", "r²SCAN+rVV10 single point with independent-particle optics (24 atoms, 120 k-points, 1 k-point for the optics, 39 empty bands): 10 s on 16 vCPUs (AMD EPYC).", "Together these used 11 vCPU-minutes."]}}